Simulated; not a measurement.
{"formula": "Y2Ru3Pt", "space_group": "R-3m", "property": "band gap", "method": {"name": "HSE06, without phonons or spin–orbit coupling", "program": "dft", "known_error": "In our tests HSE06 closed several narrow gaps, of up to 0.3 eV, and an optical one of 0.75 eV. A zero can also be false where the real crystal has a lower symmetry."}, "structure": {"cell": {"a": 5.225, "c": 13.599}, "sites": [["Y", "6c", 0, 0, 0.3796], ["Ru", "9d", 0.5, 0, 0.5], ["Pt", "3a", 0, 0, 0]], "relaxed_in": "r²SCAN", "starting_structure": "a guess, made by putting other elements into another crystal's structure, and relaxing or resizing it with learned potentials"}, "values": {"band_gap_eV": 0.0, "band_gap_with_spin_orbit_eV": null}, "ground_state": {"method": "r²SCAN", "program": "dft", "energy_above_hull_meV_per_atom": 43, "band_gap_eV": 0.0, "band_gap_with_spin_orbit_eV": 0.0, "magnetic_order": "none"}, "notes_on_the_results": {"notes": ["HSE06 with spin–orbit coupling wasn't run, since so plain a metal would have no gap with it either."]}, "run_times": {"this_property": ["HSE06 single point with band energies (6 atoms, 5×5×5 k-mesh, bands at 10 k-points): 22 s on 16 vCPUs (AMD EPYC)."]}}